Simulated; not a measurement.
{"formula": "Zr4SiC2P", "space_group": "P-6m2", "property": "Bader charges", "method": {"name": "r²SCAN, with Bader's analysis of the density", "program": "our DFT code", "known_error": "In our tests on over 100 crystals, our DFT code's and VASP's mean charges of an element differed by 0.01 e in the median, and by about 0.3 e at most, in perchlorates, where our DFT code's match a calculation with all the electrons."}, "notes": ["Sites are numbered by element in the order of the structure's list, and are given only where an element's atoms differ by 0.05 e or more.", "A Bader charge is not an oxidation state: in a salt it's usually smaller, and in an alloy it also counts how the atoms share the space.", "Our own script averages the atoms' charges, and gives any maximum of the density on a bond between two like atoms of a non-metal or metalloid to those atoms.", "Electrons between the atoms, as in an electride, count as an atom's unless the density has a maximum there."], "structure": {"cell": {"a": 3.404, "c": 12.797}, "sites": [["Zr", "2g", 0, 0, 0.3608], ["Zr", "2h", "1/3", "2/3", 0.1607], ["Si", "1a", 0, 0, 0], ["C", "2i", "2/3", "1/3", 0.2592], ["P", "1d", "1/3", "2/3", 0.5]], "relaxed_in": "r²SCAN", "starting_structure": "a calculated one from the Open Quantum Materials Database"}, "values": {"mean_charges_e": {"Zr": 1.77, "Si": -1.24, "C": -2.14, "P": -1.57}, "charges_of_unlike_sites_e": {"Zr1": 1.84, "Zr2": 1.7}, "mean_basin_volumes_Å3": {"Zr": 13.0, "Si": 24.4, "C": 15.2, "P": 21.7}}, "ground_state": {"method": "r²SCAN", "program": "our DFT code", "energy_above_hull_meV_per_atom": 98, "magnetic_order": "none"}, "run_times": {"this_property": ["Our DFT code, r²SCAN single point with Bader charges (8 atoms, 900 k-points): 28 s on 4 vCPUs (Intel Xeon)."]}}